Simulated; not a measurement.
{"title": "Selective deposition: H₂ [hydrogen] on what MoOCl₄ [tetrachlorooxomolybdenum] leaves on amorphous SiO₂ with 4.1 OH per nm²", "notation": "A star marks what is bound to the surface. Where an atom is called the face's, it may be the fragment's.", "series": [{"series": "Selective deposition: H₂ [hydrogen] on what MoOCl₄ [tetrachlorooxomolybdenum] leaves on each surface", "what_changes": "the surface"}, {"series": "Selective deposition: H₂ [hydrogen] on what each precursor leaves on amorphous SiO₂ with 4.1 OH per nm²", "what_changes": "the precursor"}, {"series": "Selective deposition: each co-reactant on what MoOCl₄ [tetrachlorooxomolybdenum] leaves on amorphous SiO₂ with 4.1 OH per nm²", "what_changes": "the co-reactant"}], "method": {"slab": "The slab was cut from a glass that the learned potential PET-MAD-S 1.6 quenched from the melt, and that r²SCAN+rVV10 relaxed to zero stress. Its lower part is held, and the cut bonds there are capped with H or OH. That potential chose which silanols to condense, and annealed the top, and r²SCAN+rVV10 then chose among several forms. It carries the product of the fastest first reaction that was found, O–H* + MoOCl₄ → O–MoOCl₃* + HCl. For this record DFT relaxed all but the 34 held atoms of the slab's 105 (MoSi₂₉H₁₁O₆₁Cl₃), in a periodic cell of 12.05 by 12.04 Å at 91° (1.45 nm²) that is 27.5 Å high.", "dft": "Plane-wave PAW DFT, with a cutoff of 540 eV (around which the plane waves fade out), the Γ point alone, Gaussian smearing of 0.01 eV and a dipole correction. Each gas is one molecule in a box, at the same cutoff. Structures were converged on r²SCAN+rVV10's own forces, to 0.03 eV/Å unless a doubt says otherwise, by our optimiser, in which a learned potential only chooses the next point. Each energy is then a single point with a search for lower electronic states, magnetic ones included. The values in HSE06-D3(BJ), optB88-vdW, rev-vdW-DF2 and ωB97M-V are such single points on r²SCAN+rVV10's structures, and not those methods' own minima or saddles.", "search_for_poses": "The bound state is the lowest unreacted one that the searches for reactions met, so only places near the reacting sites were tried.", "search_for_reactions": "The sorts of reaction were chosen by rule, from the molecule's groups and the face's sites. Each was searched with the potential PET-MAD (PET-MAD-S 1.6, learned from r²SCAN without spin), with D3(BJ) added, from many docked starts at a few sites of each kind, by climbing from half-made bonds and by driving them. A second search with a learned potential proposed further paths. DFT followed the likeliest paths of the likeliest sorts, going by their tops and by how firmly their products are held. A product is its own path's, and a lower one may lie at another site. A saddle has a negative curvature in DFT, and was followed down on both sides. No barrier was searched for between the gas, the bound state and a path's own start. A lower path, or another reaction altogether, may exist.", "warnings": "The optimiser's points go through the program's interface for dynamics, which can warn of a trajectory's energy whenever the search jumps to an unrelated structure. A real change of electronic state at a given structure shows against its single point, and is then listed as a doubt.", "states": "All of these are r²SCAN+rVV10's, unless a key names another method. An atom's number is its place in the cell, and a bonded neighbour is any atom within about 1.3 times the sum of the covalent radii, which at a saddle can be a mere contact. Energies count from the surface before the step, with any arriving gas far away. An imaginary wavenumber is from DFT's curvature along a direction that the optimiser's model gave, so its size is a lower limit. A slab's gap and edges are those of the whole thin slab at its k-points, surface states and underside included, so they aren't the material's own. Where a molecule has no bound empty level, its LUMO is a state of its box. The dipole is the whole cell's, and is positive where its positive end is on top. Lists of vibrations hold the other atoms still, and so can give a smaller imaginary one. Positions are those of the molecule and the atoms that hold it, with the vacuum along +z."}, "known_errors": ["This method's transition states missed our check against measurements: r²SCAN+rVV10 put 18 of 19, mostly of small molecules on silicon and metals, lower against the gas than experiments do, and was off by 0.38 eV on average (76% of their mean size, or 3.7 decades in a rate at 250 °C), and rev-vdW-DF2 by 0.30 eV (59%). A second check judged r²SCAN+rVV10's mean errors by pass marks that we fixed beforehand. Its measurements are mostly of small molecules, and its desorptions mostly of weakly bound ones, near 200 K. The 55 free-energy barriers to desorption from metals were 22% off, mostly too high, which passes, but is no better than guessing one value for all (rev-vdW-DF2 was 30% off, mostly too low, and misses). Without Au and Ag r²SCAN+rVV10's error is 32%, which would miss. The 31 on bare oxides and graphite were 18% off, which passes (rev-vdW-DF2 was 29% off, and misses). The 20 prefactors of desorption were 1.5 decades off, mostly too high, which only just passes, but is no better than guessing one value for all. The 16 free-energy barriers to a first reaction on metals were 26% off, mostly too low, which misses (rev-vdW-DF2 was 26% off, mostly too low, and misses). The 14 free-energy barriers to a layer's decomposition on metals were 51% off, mostly too high, which misses, and is no better than guessing one value for all (rev-vdW-DF2 was 50% off, and misses). The worst was four times too high, in a perfect layer that left its fragments no free site, and 3 more layers gave no value. The 10 chances that a precursor reacts at a collision were 4.2 decades off, too high in 8, which misses, and is no better than guessing one value for all (rev-vdW-DF2 was 4.0 decades off, too high in 8, and misses). About half of those references are our estimates from the dose that saturates a face, whereas the calculation is for its best site. The 12 chances that H₂ or CH₄ reacts at a collision with a metal were 1.6 decades off, too high in 12, which passes (rev-vdW-DF2 was 1.0 decades off, too high in 10, and passes). The 43 full layers' densities were 27% off, which misses. On metals the outcome was right for 42 of 43 molecules that react on heating, and 18 of 27 that leave whole, which misses. Another 5 of its slowest cases hadn't ended. No rate was checked for a precursor of Mo, Ru or Hf, on a native oxide, or for any precursor on a layer.", "In r²SCAN+rVV10, 39 bound states moved by 0.02 eV on average (1% of the binding), and by 0.2 eV at most. The tops of 34 fastest reactions moved by 0.11 eV (11% of the barrier): four were lower by 0.1 to 0.5 eV, and three were higher, the worst by 0.8 and 1.2 eV. Once a slower reaction's top fell by 0.5 eV, which made it the fastest. Both searches share their potentials and their rules for sites, so they can miss the same path.", "Outside the rates, energies are electronic ones, extrapolated to no smearing, with no zero-point, thermal or entropy terms and no spin–orbit coupling. They hold for this slab and coverage, and the slab's size wasn't varied for this case.", "The face is one ideal slab, without steps, defects or impurities other than any that its description names, and it carries one such molecule in each cell.", "These are calculated steps on ideal slabs, and no forecast of whether or where a film grows, even where the methods agree. A rule that we built on such steps called 22 of 50 published cases of selective deposition rightly (44%), where always saying “no selectivity” gets 25.", "The SiO₂ slab isn't in its lowest form. The values here count from the slab as it was prepared, unless they say otherwise."], "doubts": ["This is one patch of 1.5 nm² of one glass, whose sites differ from each other and from other patches'. It has strained small rings, and hollows about 5 Å deep.", "The fragment is taken as given. By r²SCAN+rVV10 at 250 °C and 10 Pa it forms at 10^1.4 s⁻¹ for each site. That first reaction has doubts of its own."], "binding": {"value": {"quantity": "adsorption energy, which is negative where it binds. With its sign turned it's the barrier to desorption, if none lies in the way of adsorption", "eV": {"r²SCAN+rVV10": -0.02, "HSE06-D3(BJ)": -0.04, "optB88-vdW": -0.03, "rev-vdW-DF2": -0.02, "ωB97M-V": -0.03}, "agreement": "The slab's 5 methods with dispersion agree on the sign, and span 0.02 eV."}, "held_by": "no bond or hydrogen bond, going by distances", "shortest_distances_Å": {"its H to the face's Cl": 3.47}, "states": {"the surface alone": {"bonded_neighbours_Å": {"Cl103": "Mo101 2.29", "Cl104": "Mo101 2.27"}, "bader_charges_e": {"Cl103": -0.44, "Cl104": -0.42}, "gap_eV": {"r²SCAN+rVV10": 2.17, "HSE06-D3(BJ)": 3.04}, "band_edges_from_the_vacuum_eV": {"r²SCAN+rVV10": {"highest_filled": -8.22, "lowest_empty": -6.05}, "HSE06-D3(BJ)": {"highest_filled": -8.84, "lowest_empty": -5.8}}, "dipole_e_Å": -0.89}, "the free molecule": {"bonded_neighbours_Å": {"H106": "H107 0.74"}, "bader_charges_e": {"H106": 0.0}, "homo_lumo_gap_eV": {"r²SCAN+rVV10": 10.91, "HSE06-D3(BJ)": 11.49}}, "the bound molecule": {"bonded_neighbours_Å": {"Cl103": "Mo101 2.29", "Cl104": "Mo101 2.27", "H106": "H107 0.74"}, "bader_charges_e": {"Cl103": -0.44, "Cl104": -0.42, "H106": 0.0, "sum over the atoms from the gas": 0.0}, "gap_eV": {"r²SCAN+rVV10": 2.17, "HSE06-D3(BJ)": 3.05}, "dipole_e_Å": -0.88}}, "vibrations": {"method": "r²SCAN+rVV10, harmonic, with imaginary wavenumbers written as negative", "moving_atoms": "H2", "zero_point_energy_less_the_reactants_eV": 0.03, "wavenumbers_per_cm": [4411, 143, 110, 97, 55, 48]}, "positions_Å": "Mo101 7.55 3.93 17.48; Cl103 8.44 5.93 18.14; Cl104 5.50 4.85 17.11; H106 5.78 5.91 20.40; H107 5.88 5.35 20.87"}, "reactions": [{"sort": "transfer of its hydrogen to the fragment's Cl", "equation": "MoOCl₃* + H₂ → MoHOCl₂* + HCl", "reacting_bonds": {"where_the_path's_search_began": "at the grafted Mo, with the molecule's hydrogen going straight to the Cl", "bonds_to_form": ["H107–Cl104", "Mo101–H106"], "bonds_to_break": ["H106–H107"], "bonds_free_to_break_or_stay": ["Mo101–Cl104"]}, "outcome": "One saddle was found on the path.", "values": [{"quantity": "barrier, from the bound molecule to the highest saddle", "eV": {"r²SCAN+rVV10": 1.24, "HSE06-D3(BJ)": 1.26, "optB88-vdW": 1.28, "rev-vdW-DF2": 1.26, "ωB97M-V": 1.21}, "agreement": "The slab's 5 methods with dispersion span 0.07 eV, or 6% of r²SCAN+rVV10's value."}, {"quantity": "energy of the highest saddle, from the reactants apart", "eV": {"r²SCAN+rVV10": 1.21, "HSE06-D3(BJ)": 1.22, "optB88-vdW": 1.25, "rev-vdW-DF2": 1.24, "ωB97M-V": 1.19}, "agreement": "The slab's 5 methods with dispersion agree on the sign, and span 0.06 eV, or 5% of r²SCAN+rVV10's value."}, {"quantity": "reaction energy with all the products on the surface, from the reactants apart", "eV": {"r²SCAN+rVV10": 0.65, "HSE06-D3(BJ)": 0.43, "optB88-vdW": 0.64, "rev-vdW-DF2": 0.66, "ωB97M-V": 0.36}, "agreement": "The slab's 5 methods with dispersion agree on the sign, and span 0.30 eV, or 46% of r²SCAN+rVV10's value."}, {"quantity": "reaction energy with the by-product in the gas, from the reactants apart", "eV": {"r²SCAN+rVV10": 1.04, "HSE06-D3(BJ)": 0.84, "optB88-vdW": 1.09, "rev-vdW-DF2": 1.02, "ωB97M-V": 0.74}, "agreement": "The slab's 5 methods with dispersion agree on the sign, and span 0.35 eV, or 34% of r²SCAN+rVV10's value."}, {"quantity": "desorption energy of the by-product, which includes the surface's relaxation afterwards, with no barrier searched for", "eV": {"r²SCAN+rVV10": 0.39, "HSE06-D3(BJ)": 0.42, "optB88-vdW": 0.45, "rev-vdW-DF2": 0.35, "ωB97M-V": 0.39}, "agreement": "The slab's 5 methods with dispersion agree on the sign, and span 0.10 eV, or 26% of r²SCAN+rVV10's value."}], "states": [{"state": "the path's start", "is": "a minimum", "energy_eV": -0.02, "lengths_Å": {"H107–Cl104": 3.39, "Mo101–H106": 4.09, "H106–H107": 0.74, "Mo101–Cl104": 2.28}, "bonded_neighbours_Å": {"Mo101": "O102 1.65, O97 1.88, O96 2.38, Cl104 2.28, Cl103 2.29, Cl105 2.43", "Cl104": "Mo101 2.28", "H106": "H107 0.74", "H107": "H106 0.74"}, "bader_charges_e": {"Mo101": 2.58, "Cl104": -0.42, "H106": 0.0, "H107": 0.0, "sum over the atoms from the gas": 0.0}, "gap_eV": {"r²SCAN+rVV10": 2.17, "HSE06-D3(BJ)": 3.04}, "dipole_e_Å": -0.89}, {"state": "the saddle", "is": "a saddle", "energy_eV": 1.21, "lengths_Å": {"H107–Cl104": 2.05, "Mo101–H106": 2.06, "H106–H107": 0.79, "Mo101–Cl104": 2.45}, "angles_deg": {"H106–H107–Cl104": 149, "Mo101–Cl104–H107": 54, "H107–H106–Mo101": 80, "Cl104–Mo101–H106": 75}, "imaginary_wavenumber_per_cm": 222, "bonded_neighbours_Å": {"Mo101": "O102 1.65, O97 1.88, O96 2.27, H106 2.06, H107 2.08, Cl103 2.39, Cl104 2.45, Cl105 2.46", "Cl104": "Mo101 2.45", "H106": "H107 0.79, Mo101 2.06", "H107": "H106 0.79, Mo101 2.08"}, "bader_charges_e": {"Mo101": 2.57, "Cl104": -0.49, "H106": 0.0, "H107": 0.07}, "gap_eV": {"r²SCAN+rVV10": 2.03, "HSE06-D3(BJ)": 3.01}, "dipole_e_Å": -0.77}, {"state": "the path's end", "is": "a minimum", "energy_eV": 0.65, "lengths_Å": {"H107–Cl104": 1.3, "Mo101–H106": 1.69, "H106–H107": 2.67, "Mo101–Cl104": 4.44}, "bonded_neighbours_Å": {"Mo101": "O102 1.66, O97 1.87, O96 2.49, H106 1.69, Cl103 2.28, Cl105 2.40", "Cl104": "H107 1.30", "H106": "Mo101 1.69", "H107": "Cl104 1.30"}, "bader_charges_e": {"Mo101": 2.45, "Cl104": -0.36, "H106": -0.22, "H107": 0.36}, "gap_eV": {"r²SCAN+rVV10": 2.18, "HSE06-D3(BJ)": 3.13}, "dipole_e_Å": -0.84}, {"state": "the surface after the step", "is": "a minimum", "lengths_Å": {"Mo101–H106": 1.69}, "bonded_neighbours_Å": {"Mo101": "O102 1.66, O97 1.87, O96 2.47, H106 1.69, Cl103 2.27, Cl105 2.40", "H106": "Mo101 1.69"}, "bader_charges_e": {"Mo101": 2.45, "H106": -0.23}, "gap_eV": {"r²SCAN+rVV10": 2.28, "HSE06-D3(BJ)": 3.21}, "band_edges_from_the_vacuum_eV": {"r²SCAN+rVV10": {"highest_filled": -8.03, "lowest_empty": -5.75}, "HSE06-D3(BJ)": {"highest_filled": -8.63, "lowest_empty": -5.42}}, "dipole_e_Å": -0.87}, {"state": "the leaving gas", "is": "a molecule of HCl", "lengths_Å": {"H107–Cl104": 1.28}, "bonded_neighbours_Å": {"Cl104": "H107 1.28", "H107": "Cl104 1.28"}, "bader_charges_e": {"Cl104": -0.29, "H107": 0.29}, "homo_lumo_gap_eV": {"r²SCAN+rVV10": 7.77, "HSE06-D3(BJ)": 8.29}}], "vibrations_at_its_top": {"method": "r²SCAN+rVV10, harmonic, with imaginary wavenumbers written as negative", "moving_atoms": "H2Cl2", "zero_point_energy_less_the_reactants_eV": 0.13, "wavenumbers_per_cm": [3565, 1224, 681, 574, 516, 348, 232, 179, 133, 116, 106, -198]}, "positions_Å": {"the saddle": "Mo101 7.48 4.03 17.36; Cl104 5.23 4.14 16.41; H106 6.68 5.79 18.07; H107 6.04 5.48 17.72", "the surface after the step": "O96 8.16 4.84 15.34; O97 7.26 2.54 16.26; Mo101 7.60 3.86 17.54; O102 6.87 3.23 18.88; Cl103 8.03 5.98 18.24; Cl105 9.94 3.31 17.57; H106 6.26 4.66 16.90"}}, {"sort": "transfer of its hydrogen to the fragment's O", "equation": "MoOCl₃* + H₂ → MoHCl₃(OH)*", "reacting_bonds": {"where_the_path's_search_began": "at the grafted Mo, with the molecule's hydrogen going straight to the O", "bonds_to_form": ["H107–O102", "Mo101–H106"], "bonds_to_break": ["H106–H107"]}, "outcome": "One saddle was found on the path.", "values": [{"quantity": "barrier, from the bound molecule to the highest saddle", "eV": {"r²SCAN+rVV10": 2.21, "HSE06-D3(BJ)": 2.28, "optB88-vdW": 2.27, "rev-vdW-DF2": 2.19, "ωB97M-V": 2.4}, "agreement": "The slab's 5 methods with dispersion span 0.21 eV, or 10% of r²SCAN+rVV10's value."}, {"quantity": "energy of the highest saddle, from the reactants apart", "eV": {"r²SCAN+rVV10": 2.19, "HSE06-D3(BJ)": 2.25, "optB88-vdW": 2.24, "rev-vdW-DF2": 2.17, "ωB97M-V": 2.37}, "agreement": "The slab's 5 methods with dispersion agree on the sign, and span 0.20 eV, or 9% of r²SCAN+rVV10's value."}, {"quantity": "reaction energy with all the products on the surface, from the reactants apart", "eV": {"r²SCAN+rVV10": 1.09, "HSE06-D3(BJ)": 1.01, "optB88-vdW": 1.18, "rev-vdW-DF2": 1.14, "ωB97M-V": 0.99}, "agreement": "The slab's 5 methods with dispersion agree on the sign, and span 0.19 eV, or 17% of r²SCAN+rVV10's value."}], "states": [{"state": "the saddle", "is": "a saddle", "energy_eV": 2.19, "lengths_Å": {"H107–O102": 1.25, "Mo101–H106": 1.79, "H106–H107": 1.04}, "angles_deg": {"H106–H107–O102": 139, "H107–H106–Mo101": 75}, "imaginary_wavenumber_per_cm": 1633, "bonded_neighbours_Å": {"Mo101": "O102 1.78, O97 1.89, O96 2.35, H106 1.79, H107 1.83, Cl103 2.32, Cl104 2.33, Cl105 2.44", "O102": "H107 1.25, Mo101 1.78", "H106": "Mo101 1.79", "H107": "O102 1.25, Mo101 1.83"}, "bader_charges_e": {"Mo101": 2.49, "O102": -0.78, "H106": -0.18, "H107": 0.39, "sum over the atoms from the gas": 0.21}, "gap_eV": {"r²SCAN+rVV10": 2.04, "HSE06-D3(BJ)": 2.95}, "dipole_e_Å": -0.56}, {"state": "the path's end", "is": "a minimum", "energy_eV": 1.09, "lengths_Å": {"H107–O102": 0.96, "Mo101–H106": 1.63, "H106–H107": 2.0}, "bonded_neighbours_Å": {"Mo101": "H106 1.63, O102 1.88, O97 1.89, O96 2.29, Cl103 2.29, Cl104 2.34, Cl105 2.44", "O102": "H107 0.96, Mo101 1.88", "H106": "Mo101 1.63", "H107": "O102 0.96"}, "bader_charges_e": {"Mo101": 2.39, "O102": -1.0, "H106": -0.08, "H107": 0.61, "sum over the atoms from the gas": 0.53}, "gap_eV": {"r²SCAN+rVV10": 1.67, "HSE06-D3(BJ)": 2.64}, "dipole_e_Å": -0.42}]}], "rates": {"about": "Rates are by transition-state theory, from each named method's energies on r²SCAN+rVV10's structures, with a value for each temperature. The spread is the range of the methods' logarithms. rev-vdW-DF2 and optB88-vdW are close kin, so their agreement shows little. Gases are ideal, with their translation, rigid rotation, symmetry number and spin. Calculated vibrations are r²SCAN+rVV10's harmonic ones, of the whole molecule and of the surface's light atoms that it engages. A small imaginary one counts as real, and any under 50 cm⁻¹ is raised to that. Estimated vibrations come from a rule of ours, which turns a gas's rigid motions into soft vibrations and is fitted to calculated ones, so their prefactors are only typical ones. On 919 calculated states, most of them outside that fit, it misses the free energy's thermal part by 12% on average (about 13-fold in a rate at 280 °C), and by far more with bulky ligands, so it's shifted to match a like calculated state where there is one. Where H₂ meets a precursor's fragment, the estimate for a top or an added product is instead the median of the like calculated ones, which misses those by 7% on average. Every site is taken to cover 0.2 nm², to match the calculated one, to ignore its neighbours and to trap each molecule that strikes it while it's empty. Desorption follows from that by detailed balance. “At once” marks a constant over kT/h, about 10¹³ s⁻¹, where this theory fails and no spread is given. A reaction's rate is how fast an unreacted site is converted for good, if that were its only reaction. A product can fall back until its by-product leaves, or until a further step uses it up, which is assumed to take a second. Only the time that a site spends unreacted is counted, so a rate can exceed that step's. The rate includes the wait for a molecule, so it can't exceed the collisions, and methods that all reach that limit may still differ on the barrier. Tunnelling, other conformers and a weakly bound molecule's free gliding are left out, so the spread isn't the whole error. These are single steps on an ideal face, and not rates of growth.", "celsius": [150, 250, 350, 450], "gas_pressure_Pa": 10, "log10_collisions_with_a_site_per_second": [5.3, 5.2, 5.2, 5.1], "the_whole_molecule": {"vibrations": "calculated", "entropy_of_adsorption_J_per_mol_K_at_250_C_and_1_bar": -44, "desorption": {"log10_prefactor_per_second_at_250_C": 11.3, "log10_rate_constant_per_second": {"r²SCAN+rVV10": [12.1, 12.0, 11.8, 11.7], "rev-vdW-DF2": [12.1, 11.9, 11.8, 11.7], "optB88-vdW": [12.0, 11.9, 11.8, 11.7], "HSE06-D3(BJ)": [11.9, 11.8, 11.7, 11.6], "ωB97M-V": [12.0, 11.9, 11.8, 11.7], "spread": [0.2, 0.2, 0.1, 0.1]}}, "log10_share_of_sites_taken_if_it_did_not_react": {"r²SCAN+rVV10": [-6.8, -6.7, -6.7, -6.6], "rev-vdW-DF2": [-6.8, -6.7, -6.6, -6.6], "optB88-vdW": [-6.7, -6.7, -6.6, -6.5], "HSE06-D3(BJ)": [-6.6, -6.6, -6.5, -6.5], "ωB97M-V": [-6.7, -6.7, -6.6, -6.5], "spread": [0.2, 0.1, 0.2, 0.1]}}, "reactions": [{"equation": "MoOCl₃* + H₂ → MoHOCl₂* + HCl", "vibrations": "calculated", "over_its_transition_state_from_the_bound_molecule": {"log10_prefactor_per_second_at_250_C": 9.0, "arrhenius_activation_energy_eV_at_250_C": {"r²SCAN+rVV10": 1.25, "rev-vdW-DF2": 1.27, "optB88-vdW": 1.29, "HSE06-D3(BJ)": 1.27, "ωB97M-V": 1.22}, "log10_rate_constant_per_second": {"r²SCAN+rVV10": [-5.9, -3.0, -1.1, 0.3], "rev-vdW-DF2": [-6.2, -3.3, -1.3, 0.1], "optB88-vdW": [-6.4, -3.4, -1.5, 0.0], "HSE06-D3(BJ)": [-6.1, -3.2, -1.3, 0.1], "ωB97M-V": [-5.6, -2.8, -0.9, 0.4], "spread": [0.8, 0.6, 0.6, 0.4]}}, "log10_reverse_rate_constant_per_second": {"r²SCAN+rVV10": [5.2, 6.5, 7.4, 8.0], "rev-vdW-DF2": [5.1, 6.4, 7.3, 7.9], "optB88-vdW": [4.6, 6.0, 7.0, 7.7], "HSE06-D3(BJ)": [2.5, 4.3, 5.5, 6.4], "ωB97M-V": [2.1, 4.0, 5.2, 6.2], "spread": [3.1, 2.5, 2.2, 1.8]}, "desorption_of_its_by_product": {"log10_prefactor_per_second_at_250_C": 14.7, "arrhenius_activation_energy_eV_at_250_C": {"r²SCAN+rVV10": 0.3, "rev-vdW-DF2": 0.27, "optB88-vdW": 0.36, "HSE06-D3(BJ)": 0.33, "ωB97M-V": 0.3}, "log10_rate_constant_per_second": {"r²SCAN+rVV10": [11.1, 11.8, 12.3, 12.6], "rev-vdW-DF2": [11.5, 12.1, 12.5, 12.8], "optB88-vdW": [10.4, 11.2, 11.8, 12.1], "HSE06-D3(BJ)": [10.7, 11.5, 12.0, 12.4], "ωB97M-V": [11.1, 11.8, 12.3, 12.6], "spread": [1.1, 0.9, 0.7, 0.7]}}, "log10_chance_that_a_colliding_molecule_reacts_before_it_leaves": {"r²SCAN+rVV10": [-18.0, -15.0, -12.9, -11.4], "rev-vdW-DF2": [-18.2, -15.2, -13.1, -11.6], "optB88-vdW": [-18.4, -15.3, -13.2, -11.7], "HSE06-D3(BJ)": [-18.0, -15.0, -13.0, -11.5], "ωB97M-V": [-17.6, -14.7, -12.7, -11.2], "spread": [0.8, 0.6, 0.5, 0.5]}, "log10_rate_per_site_per_second_if_it_were_the_only_reaction": {"r²SCAN+rVV10": [-12.7, -9.8, -7.8, -6.3], "rev-vdW-DF2": [-13.0, -10.0, -8.0, -6.5], "optB88-vdW": [-13.1, -10.1, -8.0, -6.5], "HSE06-D3(BJ)": [-12.8, -9.8, -7.8, -6.3], "ωB97M-V": [-12.3, -9.5, -7.5, -6.1], "spread": [0.8, 0.6, 0.5, 0.4]}}, {"equation": "MoOCl₃* + H₂ → MoHCl₃(OH)*", "note": "By r²SCAN+rVV10 at 150 °C its product mostly falls back, so its rate rests on the assumed further step, and would be higher if that is quicker.", "vibrations": "calculated and estimated", "over_its_transition_state_from_the_bound_molecule": {"log10_prefactor_per_second_at_250_C": 8.9, "log10_rate_constant_per_second": {"r²SCAN+rVV10": [-17.2, -12.2, -8.8, -6.4], "rev-vdW-DF2": [-16.9, -12.0, -8.7, -6.3], "optB88-vdW": [-17.9, -12.8, -9.3, -6.8], "HSE06-D3(BJ)": [-18.1, -12.9, -9.4, -6.9], "ωB97M-V": [-19.5, -14.0, -10.4, -7.7], "spread": [2.6, 2.0, 1.7, 1.4]}}, "log10_rate_per_site_per_second_if_it_were_the_only_reaction": {"r²SCAN+rVV10": [-25.3, -22.5, -20.6, -19.2], "rev-vdW-DF2": [-25.9, -23.0, -21.0, -19.5], "optB88-vdW": [-26.3, -23.3, -21.3, -19.8], "HSE06-D3(BJ)": [-24.9, -21.7, -19.9, -18.6], "ωB97M-V": [-26.2, -21.6, -19.7, -18.5], "spread": [1.4, 1.7, 1.6, 1.3]}}]}, "run_times": ["r²SCAN+rVV10 relaxation, with the learned potential PET-MAD choosing the steps, 8 runs (105 to 107 atoms): 40 to 67 s each on 16 vCPUs (AMD EPYC).", "r²SCAN+rVV10 single point, with a search for lower electronic states, 14 runs (105 to 107 atoms): 59 to 183 s each on 16 vCPUs (AMD EPYC).", "r²SCAN+rVV10 relaxation of a molecule in the DFT code, with the learned potential PET-MAD choosing the steps, 2 runs (2 atoms): 13 to 35 s each on 8 vCPUs (AMD EPYC, Intel Xeon).", "r²SCAN+rVV10 single point of a molecule in the DFT code, with a search for lower electronic states, 2 runs (2 atoms): 18 to 39 s each on 8 vCPUs (AMD EPYC, Intel Xeon).", "search for the step's paths with the learned potential PET-MAD and D3(BJ), 2 runs (107 atoms): 3,828 to 4,110 s each on 16 vCPUs (AMD EPYC).", "first guesses at the step's saddles with the learned potential PET-MAD and D3(BJ), 2 runs (107 atoms): 276 to 532 s each on 16 vCPUs (AMD EPYC).", "searches for saddles and their ends with a learned potential, and not DFT, 6 runs (107 atoms): 9 to 196 s each on one shared H100.", "turning groups about their bonds, with no energies, 2 runs: 3 s each on 4 vCPUs (AMD EPYC).", "checks of the proposed structures with the learned potential PET-MAD and D3(BJ), 2 runs (107 atoms): 179 to 350 s each on 8 vCPUs (AMD EPYC, Intel Xeon).", "r²SCAN+rVV10 search for saddles and their ends in the DFT code, with the learned potential PET-MAD choosing the steps, 2 runs (107 atoms): 822 to 1,447 s each on 16 vCPUs (AMD EPYC).", "anneals by molecular dynamics, and relaxations with a learned potential, and not DFT, 2 runs (105 to 107 atoms): 53 to 61 s each on one shared H100.", "rev-vdW-DF2 single point of a molecule in the DFT code, with a search for lower electronic states, 2 runs (2 atoms): 10 to 30 s each on 8 vCPUs (AMD EPYC, Intel Xeon).", "optB88-vdW single point of a molecule in the DFT code, with a search for lower electronic states, 2 runs (2 atoms): 10 s each on 8 vCPUs (AMD EPYC).", "HSE06-D3(BJ) single point of a molecule in the DFT code, with a search for lower electronic states, 2 runs (2 atoms): 9 to 30 s each on 8 vCPUs (AMD EPYC, Intel Xeon).", "ωB97M-V single point of a molecule in the DFT code, with a search for lower electronic states, 2 runs (2 atoms): 25 to 74 s each on 8 vCPUs (AMD EPYC, Intel Xeon).", "rev-vdW-DF2 single point, with a search for lower electronic states (105 atoms): 50 s on 16 vCPUs (AMD EPYC).", "optB88-vdW single point, with a search for lower electronic states (105 atoms): 45 s on 16 vCPUs (AMD EPYC).", "HSE06-D3(BJ) single point, with a search for lower electronic states (105 atoms): 428 s on 16 vCPUs (AMD EPYC).", "ωB97M-V single point, with a search for lower electronic states (105 atoms): 592 s on 16 vCPUs (AMD EPYC).", "rev-vdW-DF2 single points on 4 structures in the DFT code, with a search for lower electronic states (107 atoms): 128 s on 16 vCPUs (AMD EPYC).", "optB88-vdW single points on 4 structures in the DFT code, with a search for lower electronic states (107 atoms): 152 s on 16 vCPUs (AMD EPYC).", "HSE06-D3(BJ) single points on 4 structures in the DFT code, with a search for lower electronic states (107 atoms): 72 s on one H100.", "ωB97M-V single points on 4 structures in the DFT code, with a search for lower electronic states (107 atoms): 150 s on one H100.", "rev-vdW-DF2 single points on 3 structures in the DFT code, with a search for lower electronic states (107 atoms): 136 s on 16 vCPUs (AMD EPYC).", "optB88-vdW single points on 3 structures in the DFT code, with a search for lower electronic states (107 atoms): 133 s on 16 vCPUs (AMD EPYC).", "HSE06-D3(BJ) single points on 3 structures in the DFT code, with a search for lower electronic states (107 atoms): 1,146 s on 16 vCPUs (Intel Xeon).", "ωB97M-V single points on 3 structures in the DFT code, with a search for lower electronic states (107 atoms): 2,011 s on 16 vCPUs (AMD EPYC).", "r²SCAN+rVV10 force constants by finite differences in the DFT code, 7 runs (105 to 107 atoms): 79 to 786 s each on 16 vCPUs (AMD EPYC, Intel Xeon).", "r²SCAN+rVV10 force constants by finite differences in the DFT code, 2 runs (2 atoms): 25 to 79 s each on 8 vCPUs (AMD EPYC, Intel Xeon)."]}